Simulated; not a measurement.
{"formula": "YbBiBr6", "space_group": "R3", "property": "relaxed structure and formation energy", "method": {"name": "r²SCAN+rVV10", "program": "dft", "known_error": "On layered crystals in our tests, it missed measured formation enthalpies by 0.08 eV per atom and volumes by 1.9% on average. Its competing phases and elements may have used any of our builds. Put on one zero, their energies agreed within 0.13 meV per atom in nine of ten, but about one magnetic run in fifty ended in another state."}, "notes": ["The values with spin–orbit coupling rest on a further run, with no atom moved and the spins started along c. All the others leave it out. In our tests on four compounds of Pb, formation energies lay 0.12 eV per atom below measured enthalpies on average without the coupling, and 0.03 below with it.", "The hull is built from a list of measured and predicted phases of these elements, in the same method. Most of those were relaxed by a learned potential and then loosely by DFT, which in a few left the potential's cell as it was.", "Without spin–orbit coupling, which lowers free atoms of Tl, Pb, Bi and Po, the cohesive energy is too high.", "A label such as Br1 counts that element's sites, in the structure's order.", "Through its 6 Br, Yb shares edges with 3 Bi. Through its 6 Br, Bi shares edges with 3 Yb.", "The formation energy is relative to fcc Yb, rhombohedral Bi and solid Br₂.", "Our list of phases has no other structure of this formula, so none was compared.", "r²SCAN binds trivalent Yb too weakly, by about 0.6 eV for each Yb atom beyond its usual error, and divalent YbCl₂ by 0.4, in our tests against measurement. It also puts Yb's filled 4f levels too high, which narrows the gap of a compound of divalent Yb or closes it.", "Its gap is called direct or indirect in the zone of the magnetic cell, which is twice as large as the crystal's primitive cell and folds its bands.", "Beside the open 4f shell of trivalent Ce, Eu or Yb, the gap in r²SCAN+rVV10 usually opens at the 4f levels, and was 4 to 8 times too narrow in our tests on five oxides.", "r²SCAN+rVV10 can choose the wrong magnetic order, or give one to a crystal that really has none."], "structure": {"cell": {"a": 7.085, "c": 18.667}, "sites": [["Yb", "3a", 0, 0, 0], ["Bi", "3a", 0, 0, 0.3325], ["Br", "9b", 0.0091, 0.3481, 0.7513], ["Br", "9b", 0.0126, 0.6668, 0.5822]], "relaxed_in": "r²SCAN+rVV10", "before_relaxation": {"source": "a guess, made by putting other elements into another crystal's structure, and relaxing or resizing it with learned potentials", "space_group": "R3", "cell": {"a": 7.184, "c": 19.928}, "sites": [["Yb", "3a", 0, 0, 0], ["Bi", "3a", 0, 0, 0.3324], ["Br", "9b", 0.0074, 0.3624, 0.7476], ["Br", "9b", 0.0099, 0.6435, 0.5841]]}}, "values": {"formation_energy_eV_per_atom": -1.341, "energy_above_hull_meV_per_atom": 1, "cohesive_energy_eV_per_atom": 3.05, "band_gap_eV": 0.15, "gap_is_direct": false, "least_direct_gap_eV": 0.21, "density_g_per_cm3": 5.29, "volume_Å3_per_atom": 33.81, "magnetic_order": "antiferromagnetic", "kind_of_order_is_decided_in_this_method": true, "net_moment_μB_per_formula_unit": 0.0, "formation_energy_with_spin_orbit_eV_per_atom": -1.303, "band_gap_with_spin_orbit_eV": 0.1, "dimensions_of_bonding": 2, "is_polar": true, "nearest_neighbours_Å": {"Yb–Br": 2.77, "Bi–Br": 2.86}, "neighbours": {"Yb": "6 Br at 2.77 Å [YbBr₆ octahedron]", "Bi": "6 Br (3 at 2.86 and 3 at 2.87 Å) [BiBr₆ octahedron, angles 85 to 93°]", "Br1": "1 Yb at 2.77 Å and 1 Bi at 2.86 Å", "Br2": "1 Yb at 2.77 Å and 1 Bi at 2.87 Å"}, "lowest_mixture_of_other_formulas": [{"formula": "BiBr3", "space_group": "C2/m", "share_of_atoms": 0.5, "formation_energy_eV_per_atom": -0.814, "structure_is_from": "the Materials Project"}, {"formula": "YbBr3", "space_group": "R-3", "share_of_atoms": 0.5, "formation_energy_eV_per_atom": -1.869, "structure_is_by_analogy": true}], "energy_above_that_mixture_meV_per_atom": 1}, "notes_on_the_results": {"notes": ["DFT reaches this structure both by itself and after a learned potential has taken the relaxation's first steps. No distortion of lower symmetry was looked for, except any that an order of spins or orbitals brings, so the crystal may be unstable against one.", "The strongest bonds, judged by their lengths, form layers, and the shortest contact between those is Br–Br at 3.84 Å.", "Spin–orbit coupling changes the gap by at most a third, and on average narrows the direct gaps by under a third of the least one, so the bands are taken not to be inverted by it."]}, "run_times": {"relaxation_and_ground_state": ["The learned potential PET-MAD, first guess at the structure, which DFT may not use (8 atoms): 18 s on 4 vCPUs (AMD EPYC).", "r²SCAN+rVV10 single point, 5 runs (8 atoms): from 21 s (100 k-points, light settings) to 3.1 min (50 k-points, spin-polarised) on 4 vCPUs, summing to 6.6 min.", "r²SCAN+rVV10 single point, 3 runs (spin-polarised): from 23 s (8 atoms, 128 k-points, light settings) to 42 s (16 atoms, 50 k-points, light settings) on 16 vCPUs, summing to 1.8 min.", "r²SCAN+rVV10 relaxation, 3 runs (8 atoms, spin-polarised): from 75 s (4×4×4 k-mesh, 5 steps) to 5.6 min (5×5×5 k-mesh, 11 steps) on 16 vCPUs, summing to 10 min.", "r²SCAN+rVV10 single point, 5 runs (spin-polarised, light settings): from 14 s (8 atoms, 4×4×4 k-mesh) to 31 s (16 atoms, 64 k-points) on 16 vCPUs, summing to 1.7 min.", "r²SCAN+rVV10 relaxation, 6 runs (spin-polarised): from 22 s (16 atoms, 36 k-points, 4 steps) to 5.4 min (16 atoms, 168 k-points, 2 steps) on 16 vCPUs, summing to 10 min.", "r²SCAN+rVV10 single point with band energies, 4 runs (16 atoms, spin-polarised): from 46 s (24 k-points, bands at 15 k-points) to 84 s (72 k-points, bands at 89 k-points) on 16 vCPUs, summing to 4.1 min.", "r²SCAN+rVV10+SOC single point with band energies, 2 runs (16 atoms, 24 k-points): 96 s (with a search for the band edges over many further k-points) and 1.9 min (bands at 15 k-points) on 16 vCPUs (Intel Xeon).", "Together these used 8.9 vCPU-hours."]}}